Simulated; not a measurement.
{"formula": "Sn3N4", "space_group": "Fd-3m", "property": "relaxed structure and ground state", "method": {"name": "BEEF-vdW", "program": "VASP 6.6.1", "in_general": "The crystal is relaxed with density functional theory in VASP, a plane-wave PAW code, using BEEF-vdW, a nonlocal van der Waals functional that was trained on molecules, solids and surfaces, with spin. DFT starts from a learned potential's guess (PET-MAD or PET-OMat) where that lies near the starting structure, and from the starting structure too where the guess goes far. A few collinear magnetic orders are tried wherever a moment survives, and the relaxation keeps the starting symmetry unless such an order lowers it. All this is at 0 K, for perfectly ordered crystals, without zero-point energy, spin–orbit coupling or a Hubbard U. VASP gives the energies, forces and stresses, and our own optimiser moves the atoms and the cell, with the stress corrected for the finite cutoff."}, "values": {"volume_Å3_per_atom": 13.73, "density_g_per_cm3": 7.12, "formation_energy_eV_per_atom": 0.287, "band_gap_eV": 0.15, "least_direct_gap_eV": 0.15, "magnetic_order": "none"}, "structure": {"origin_choice": 2, "cell": {"a": 9.161}, "sites": [["Sn", "8a", 0.125, 0.125, 0.125], ["Sn", "16d", 0.5, 0.5, 0.5], ["N", "32e", 0.2592, 0.2592, 0.2592]], "relaxed_in": "BEEF-vdW", "starting_structure": "a calculated one from the Materials Project", "before_relaxation": {"space_group": "Fd-3m", "origin_choice": 2, "cell": {"a": 9.048}, "sites": [["Sn", "8a", 0.125, 0.125, 0.125], ["Sn", "16d", 0.5, 0.5, 0.5], ["N", "32e", 0.259, 0.259, 0.259]]}}, "notes_on_the_results": {"notes": ["Relaxed Sn₃N₄: space group Fd-3m, 14 atoms in the primitive cell, 13.73 Å³ per atom, 7.12 g/cm³", "Neighbours: Sn1 has 4 N at 2.13 Å [SnN₄ tetrahedron]. Sn2 has 6 N at 2.21 Å [SnN₆ octahedron, angles 86 to 94°]. N has 4 Sn (1 at 2.13 and 3 at 2.21 Å). The shortest Sn–Sn distance is 3.24 Å.", "Formation energy: 0.287 eV per atom, from grey Sn (space group Fd-3m) and N₂ molecules.", "Magnetism: no moments survive from a start with parallel spins.", "Band gap (BEEF-vdW): 0.15 eV, direct, at Γ."]}, "run_times": {"this_calculation": ["VASP, BEEF-vdW single point, 2 runs (14 atoms): 46 s (5×5×5 k-mesh) and 54 s (3×3×3 k-mesh, spin-polarised, light settings) on 16 vCPUs (AMD EPYC).", "The learned potential PET-OMat, finite-difference Hessian to precondition DFT's relaxation (14 atoms): 9 s on 4 vCPUs (Intel Xeon).", "VASP, BEEF-vdW relaxation (14 atoms, 4×4×4 k-mesh, 3 steps): 1.7 min on 16 vCPUs (AMD EPYC).", "VASP, BEEF-vdW single point with band energies (14 atoms, 5×5×5 k-mesh, bands at 49 k-points): 2.8 min on 16 vCPUs (Intel Xeon).", "Together these used 99 vCPU-minutes."]}}